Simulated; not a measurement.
{"formula": "RbPO3", "space_group": "P2_1/c", "property": "elastic stiffness", "method": {"name": "r²SCAN, from the stresses under strains of about 1% with the atoms relaxed, at 0 K", "program": "dft", "known_error": "In our tests of r²SCAN on semiconductors and insulators without moments, the bulk modulus was typically 6% from the measured one (167 crystals), and the shear modulus 4%, mostly too high (57)."}, "notes": ["The constants are the independent ones, in Voigt's notation, with x along a and y in the plane of a and b.", "The first three moduli are a polycrystal's, as Hill's means of Reuss's and Voigt's bounds, and they give the sound speeds and the Debye temperature. The hydrostatic bulk modulus is a single crystal's, in the limit of zero pressure. The minimum conductivity is Cahill's estimate of what vibrations alone would carry in the same solid fully disordered, at high temperature, and isn't the crystal's.", "An elastically stable crystal can still have unstable vibrations.", "The remaining notes are on the crystal's structure and ground state.", "The gap in r²SCAN is typically 20 to 30% too narrow, by our tests."], "caution": "Some of these results are doubtful; see the notes after them.", "values": {"bulk_modulus_GPa": 27.5, "shear_modulus_GPa": 13.6, "young_modulus_GPa": 35.0, "poisson_ratio": 0.29, "elastically_stable": true, "elastic_constants_GPa": {"C11": 44.4, "C12": 22.9, "C13": 16.7, "C22": 74.6, "C23": 9.8, "C33": 41.1, "C44": 9.7, "C55": 6.9, "C66": 24.7, "C15": -3.5, "C25": 2.0, "C35": -3.0, "C46": 1.2}, "density_g_per_cm3": 3.05, "hydrostatic_bulk_modulus_GPa": 26.2, "bulk_modulus_bounds_GPa": [26.2, 28.8], "shear_modulus_bounds_GPa": [11.6, 15.6], "universal_anisotropy_index": 1.9, "bulk_over_shear_modulus": 2.02, "young_moduli_along_x_y_z_GPa": [31.3, 60.5, 34.3], "linear_compressibilities_along_x_y_z_per_TPa": [13.2, 6.59, 18.3], "longitudinal_sound_speed_km_per_s": 3.87, "transverse_sound_speed_km_per_s": 2.11, "mean_sound_speed_km_per_s": 2.36, "debye_temperature_K": 268, "minimum_lattice_thermal_conductivity_W_per_m_K": 0.66}, "structure": {"cell": {"a": 11.875, "b": 4.617, "c": 14.586, "beta": 116.24}, "sites": [["Rb", "4e", 0.0677, 0.2112, 0.3657], ["Rb", "4e", 0.3986, 0.7417, 0.0714], ["P", "4e", 0.2175, 0.1904, 0.1688], ["P", "4e", 0.3075, 0.6884, 0.309], ["O", "4e", 0.0897, 0.214, 0.1629], ["O", "4e", 0.2022, 0.7079, 0.3379], ["O", "4e", 0.2403, 0.2429, 0.5787], ["O", "4e", 0.274, 0.6315, 0.7047], ["O", "4e", 0.317, 0.1308, 0.7675], ["O", "4e", 0.437, 0.7416, 0.8865]], "relaxed_in": "r²SCAN", "starting_structure": "a calculated one from the Materials Project"}, "ground_state": {"method": "r²SCAN", "program": "dft", "energy_above_hull_meV_per_atom": 0, "magnetic_order": "none"}, "notes_on_the_results": {"notes": ["The crystal is so anisotropic that its polycrystal's shear modulus, and what follows from that, is only a rough guide."]}, "run_times": {"this_property": ["r²SCAN relaxation in a fixed cell for the elastic constants, 9 runs (40 atoms, 32 k-points): from 23 s (4 steps) to 64 s (8 steps) on 16 vCPUs (AMD EPYC), summing to 7.0 min."]}}